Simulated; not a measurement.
{"material": "amorphous SiO₂/largely crystalline HfO₂ with an oxide layer of 50% Al and 50% Mg, at 3.6×10¹⁴ cations/cm²", "family": "thinner and thicker dipole layers between amorphous silica and largely crystalline hafnia", "design": {"dopant": "Mg", "codopant": "Al", "share": 50, "cations": 4}, "added_cations_1e14_per_cm2": {"Al": 1.81, "Mg": 1.81}, "method": "Learned potentials made this structure. NEP89 quenched the two films, and PET-MAD relaxed them, and then, with every mass set to 25 u, melted the middle of the stack at 5000 K, held it at 3200 K for 4.5 ps, cooled it to 1400 K in 9 ps and then to 100 K, and relaxed it. r²SCAN at 500 eV (PAW, Γ point, dipole correction) then relaxed it for up to 12 steps, towards 0.12 eV/Å. Atoms tagged 0 stayed where the potentials put them, and those tagged 2 moved as one body. The undoped stacks' and crystalline oxides' values were calculated beforehand in the DFT code, with the same PAW files. A threshold shift is the vacuum step of a blank, which is the same stack with a layer of HfO₂, less this stack's. The blank's layer has as many cations as this one. What HSE06 adds to the blank is taken from a blank with eight. No cell was tested for whether bonds still join the silica to the hafnia.", "check_against_measurements": "At this dose the method failed its check. With La, Al and Y, mean shifts from the blank were 0.165 V off, where predicting no shift gives 0.166, though the three came out in the measured order. From the stack with no layer, which wasn't the check's zero, they were 0.05 V off. The measured values were interpolated or scaled from other doses, and the other elements and quantities are unchecked at this one. Measured with Al alone, in other stacks: +40 mV for each 10¹⁴/cm² (Suarez-Segovia et al., IEEE Electron Device Letters), and +0.12 V for 0.56 nm of its oxide (Zheng et al., IEEE Transactions on Electron Devices, 2022). Measured with Mg alone, in other stacks: −0.2 V (Ritzenthaler et al., ICICDT 2015) and −0.5 V (Sato et al., VLSI Symposium 2008), both at unknown doses.", "limits": "There is no silicon channel, gate metal or fixed charge, and the layer was put at the interface by hand. The potentials have no explicit long-range electrostatics. PET-MAD's energies favour large dipoles more than r²SCAN's do, so it probably exaggerates differences between layers. The slab's free faces can set its gap. The melt's height is fixed by an assumed volume for each oxide, which the added thickness mostly repeats.", "note": "This is one small glass. Its step scatters from glass to glass by 0.6 to 1.2 V, depending on the layer, so only the mean of many is a prediction. A state's shares are as the DFT code divides it among the atoms, and another division would give other shares.", "zero_of_the_shifts": "The blank only adds HfO₂ to HfO₂, which should shift nothing, yet its vacuum step lies 0.21 ± 0.05 V from that of the stack with no layer, for an unknown cause. So the zero of these shifts is unsure by about that much, and those from the blank were mostly more negative than the measured ones. This layer's mean shift is negative from the blank and positive from the stack with no layer, so the calculation doesn't show which way it moves a threshold.", "threshold_shift_of_all_cells_V": {"mean": -0.054, "standard_error": 0.075, "cells": 126, "mean_from_the_stack_with_no_layer": 0.156}, "r2SCAN": {"vacuum_step_hafnia_less_silica_eV": -0.828, "slab_gap_eV": 4.162, "highest_filled_state_shares": {"Si": 0.01, "O": 0.93, "Hf": 0.05, "Mg": 0.01, "Al": 0.0}, "lowest_empty_state_shares": {"Si": 0.0, "O": 0.4, "Hf": 0.6, "Mg": 0.0, "Al": 0.0}, "threshold_shift_V": -0.518, "largest_force_left_eV_per_angstrom": 0.061, "dopants": {"Al": {"effective_coordination_number": 3.71, "oxygen_bond_angstrom": 1.749, "share_of_its_oxygens_on_Si": 0.62, "share_of_its_oxygens_on_Hf": 0.38}, "Mg": {"effective_coordination_number": 3.4, "oxygen_bond_angstrom": 1.966, "share_of_its_oxygens_on_Si": 0.71, "share_of_its_oxygens_on_Hf": 0.29}}, "Si_O_Si_bridges": 44, "oxygens_on_one_Si": 8, "O_O_bonds": 0}, "structure_from_the_learned_potentials": {"cell_angstrom": [10.5, 10.5, 27.0], "elements": "Si O Si O O Si Si O Si O O O O Si O Si O O O O Si O Si O O Si Si Si O O O O Si O O Si O O O Si O O O Si O Si O O O O O O O Si Si O O O O O O O Si Si Si O Si O O Si O O Hf Hf Hf Hf Hf O O O Hf Hf O Hf Hf O O O O O O Hf O O O O O O Hf Hf O Hf O O O O O O Hf O O O Hf O Hf O Hf Hf O O O O O Hf O Hf O O O O O Hf Hf O Hf Hf O O O O O O O O O O O Mg Al O Mg Al O", "tags": "111100101001000000000101111000010101001010100010101100110001111111110011222122222111221121121212111112121112121222121121221212121221122121112122111111111", "positions_angstrom": [[7.104, 4.782, 8.87], [3.788, 0.188, 11.959], [9.636, 10.282, 13.505], [8.652, 9.531, 12.348], [0.617, 8.298, 5.579], [5.634, 7.336, 8.259], [5.838, 4.162, 11.326], [6.863, 6.361, 8.709], [8.764, 9.35, 10.721], [8.092, 10.269, 7.655], [0.619, 5.64, 5.714], [5.058, 7.793, 9.702], [3.835, 1.949, 5.089], [0.667, 4.243, 6.545], [4.625, 6.351, 7.433], [8.202, 0.136, 6.061], [4.425, 3.103, 7.33], [7.179, 9.641, 5.249], [0.771, 4.534, 8.143], [8.822, 2.155, 8.289], [4.677, 1.736, 8.168], [5.963, 3.981, 9.688], [8.435, 2.931, 6.922], [2.185, 10.352, 9.897], [7.218, 3.625, 11.993], [2.142, 6.361, 11.601], [3.09, 0.925, 10.769], [1.352, 7.004, 6.175], [7.817, 1.752, 5.938], [5.42, 7.312, 5.087], [9.778, 3.491, 6.222], [10.208, 9.296, 10.017], [3.579, 0.453, 5.732], [9.878, 3.196, 11.913], [2.006, 3.444, 6.112], [5.084, 7.251, 11.25], [9.753, 10.49, 5.58], [1.272, 7.04, 7.808], [3.548, 7.23, 11.8], [5.799, 8.831, 5.653], [5.74, 8.287, 12.294], [2.869, 7.014, 5.626], [0.026, 0.77, 12.554], [7.788, 0.97, 8.704], [6.238, 1.427, 8.492], [0.658, 9.84, 6.076], [8.401, 4.895, 9.819], [2.009, 0.063, 5.522], [10.302, 6.464, 9.843], [0.725, 9.852, 7.686], [7.942, 0.13, 10.111], [0.155, 1.323, 9.938], [3.978, 0.544, 7.31], [3.627, 3.347, 5.934], [8.938, 6.217, 10.6], [2.02, 2.153, 11.547], [5.976, 8.555, 7.246], [4.214, 4.76, 5.335], [7.401, 4.099, 7.445], [2.058, 4.874, 12.105], [8.226, 7.744, 10.713], [3.923, 1.742, 9.625], [8.647, 4.108, 12.615], [1.032, 5.954, 8.947], [0.316, 1.924, 11.475], [5.811, 5.812, 11.472], [0.697, 10.362, 9.285], [8.887, 5.705, 12.146], [4.566, 9.791, 5.171], [4.319, 6.324, 5.831], [0.037, 9.164, 14.154], [2.246, 6.13, 9.967], [6.942, 4.353, 20.381], [9.529, 2.6, 21.48], [4.279, 9.602, 21.472], [2.844, 4.014, 16.19], [9.531, 9.599, 21.477], [8.382, 0.853, 21.905], [5.532, 6.101, 19.896], [2.811, 6.102, 20.092], [1.695, 4.353, 20.383], [5.127, 5.998, 17.768], [6.686, 4.283, 18.171], [0.198, 2.492, 17.738], [9.528, 6.098, 21.479], [5.573, 4.356, 21.856], [3.497, 6.01, 16.349], [4.248, 0.788, 18.209], [0.322, 7.855, 21.846], [4.26, 7.889, 17.867], [9.049, 2.949, 16.795], [1.695, 7.853, 20.376], [8.968, 5.74, 16.85], [8.381, 4.353, 21.907], [1.61, 9.699, 16.369], [0.322, 4.348, 21.853], [8.081, 7.576, 14.582], [2.807, 8.248, 14.309], [2.887, 7.995, 16.321], [2.922, 0.782, 16.735], [2.898, 3.737, 14.303], [6.944, 7.848, 20.377], [4.114, 4.201, 17.94], [2.808, 2.605, 20.096], [7.055, 9.603, 16.395], [8.749, 0.591, 14.571], [1.008, 6.91, 15.69], [0.284, 2.595, 19.897], [5.402, 2.576, 17.787], [8.063, 6.099, 20.086], [6.69, 7.789, 18.257], [5.529, 2.611, 19.896], [6.945, 0.853, 20.378], [2.808, 9.603, 20.084], [0.285, 9.587, 17.819], [5.571, 0.854, 21.844], [7.947, 0.979, 16.366], [5.494, 9.575, 17.762], [8.382, 7.846, 21.905], [1.117, 4.445, 17.838], [8.057, 2.604, 20.091], [3.132, 7.856, 21.903], [1.504, 0.863, 18.324], [4.279, 2.604, 21.482], [1.53, 7.821, 18.208], [1.693, 0.852, 20.378], [1.51, 2.357, 16.282], [3.132, 0.851, 21.903], [4.061, 2.376, 16.221], [0.281, 9.604, 19.892], [5.572, 7.853, 21.848], [7.821, 7.582, 16.434], [7.724, 4.32, 16.087], [3.131, 4.356, 21.913], [4.28, 6.103, 21.482], [0.258, 6.328, 17.474], [5.531, 9.598, 19.889], [9.566, 0.641, 17.536], [6.783, 0.92, 18.215], [6.405, 5.984, 16.194], [0.288, 6.098, 19.899], [9.527, 8.111, 17.457], [0.322, 0.848, 21.851], [8.055, 9.6, 20.095], [8.478, 4.137, 14.212], [4.17, 9.737, 16.15], [1.039, 7.222, 12.393], [7.564, 7.824, 12.832], [1.097, 7.806, 14.051], [4.562, 3.457, 11.923], [3.929, 9.044, 12.936], [2.973, 3.542, 12.602], [6.643, 2.535, 16.088]]}, "structure_after_r2SCAN": {"cell_angstrom": [10.5, 10.5, 27.0], "elements": "Si O Si O O Si Si O Si O O O O Si O Si O O O O Si O Si O O Si Si Si O O O O Si O O Si O O O Si O O O Si O Si O O O O O O O Si Si O O O O O O O Si Si Si O Si O O Si O O Hf Hf Hf Hf Hf O O O Hf Hf O Hf Hf O O O O O O Hf O O O O O O Hf Hf O Hf O O O O O O Hf O O O Hf O Hf O Hf Hf O O O O O Hf O Hf O O O O O Hf Hf O Hf Hf O O O O O O O O O O O Mg Al O Mg Al O", "tags": "111100101001000000000101111000010101001010100010101100110001111111110011222122222111221121121212111112121112121222121121221212121221122121112122111111111", "positions_angstrom": [[7.163, 4.798, 8.86], [3.927, 0.12, 11.912], [9.91, 10.162, 13.377], [8.83, 9.435, 12.306], [0.617, 8.298, 5.579], [5.634, 7.336, 8.259], [6.017, 4.108, 11.321], [6.863, 6.361, 8.709], [8.839, 9.318, 10.676], [8.092, 10.269, 7.655], [0.619, 5.64, 5.714], [5.134, 7.799, 9.721], [3.835, 1.949, 5.089], [0.667, 4.243, 6.545], [4.625, 6.351, 7.433], [8.202, 0.136, 6.061], [4.425, 3.103, 7.33], [7.179, 9.641, 5.249], [0.771, 4.534, 8.143], [8.822, 2.155, 8.289], [4.677, 1.736, 8.168], [6.081, 3.938, 9.688], [8.435, 2.931, 6.922], [2.267, 10.27, 9.885], [7.409, 3.553, 11.944], [2.33, 6.25, 11.52], [3.181, 0.841, 10.741], [1.352, 7.004, 6.175], [7.817, 1.752, 5.938], [5.42, 7.312, 5.087], [9.778, 3.491, 6.222], [10.282, 9.287, 9.99], [3.579, 0.453, 5.732], [10.061, 3.161, 11.772], [2.006, 3.444, 6.112], [5.262, 7.174, 11.237], [9.753, 10.49, 5.58], [1.272, 7.04, 7.808], [3.745, 7.065, 11.774], [5.799, 8.831, 5.653], [5.934, 8.211, 12.273], [2.869, 7.014, 5.626], [0.203, 0.678, 12.381], [7.788, 0.97, 8.704], [6.238, 1.427, 8.492], [0.658, 9.84, 6.076], [8.52, 4.925, 9.712], [2.009, 0.063, 5.522], [10.465, 6.452, 9.906], [0.725, 9.852, 7.686], [8.002, 0.112, 10.104], [0.294, 1.329, 9.821], [3.978, 0.544, 7.31], [3.627, 3.347, 5.934], [9.054, 6.202, 10.554], [2.165, 2.075, 11.496], [5.976, 8.555, 7.246], [4.214, 4.76, 5.335], [7.401, 4.099, 7.445], [2.213, 4.746, 11.972], [8.314, 7.709, 10.638], [3.951, 1.726, 9.617], [8.855, 4.039, 12.519], [1.127, 5.932, 8.94], [0.473, 1.882, 11.366], [6.042, 5.761, 11.45], [0.782, 10.333, 9.263], [9.008, 5.651, 12.08], [4.566, 9.791, 5.171], [4.319, 6.324, 5.831], [0.378, 9.099, 14.021], [2.413, 6.065, 9.875], [7.453, 4.102, 20.204], [10.041, 2.348, 21.302], [4.79, 9.351, 21.295], [3.232, 3.797, 16.097], [10.043, 9.348, 21.3], [8.894, 0.602, 21.728], [6.044, 5.849, 19.719], [3.323, 5.851, 19.915], [2.207, 4.102, 20.206], [5.587, 5.781, 17.612], [7.158, 4.051, 18.006], [0.654, 2.222, 17.572], [10.04, 5.847, 21.302], [6.084, 4.104, 21.678], [3.943, 5.775, 16.192], [4.718, 0.546, 18.006], [0.834, 7.604, 21.668], [4.721, 7.665, 17.695], [9.482, 2.71, 16.683], [2.207, 7.602, 20.198], [9.428, 5.509, 16.7], [8.893, 4.102, 21.73], [2.056, 9.467, 16.201], [0.834, 4.097, 21.676], [8.531, 7.418, 14.444], [3.11, 8.082, 14.176], [3.321, 7.748, 16.161], [3.377, 0.542, 16.541], [3.083, 3.618, 14.211], [7.456, 7.596, 20.2], [4.575, 3.982, 17.814], [3.32, 2.354, 19.918], [7.524, 9.372, 16.266], [9.069, 0.493, 14.445], [1.39, 6.718, 15.556], [0.796, 2.344, 19.72], [5.828, 2.348, 17.625], [8.574, 5.847, 19.908], [7.151, 7.535, 18.087], [6.041, 2.36, 19.719], [7.457, 0.601, 20.2], [3.32, 9.352, 19.907], [0.757, 9.344, 17.659], [6.083, 0.603, 21.667], [8.384, 0.782, 16.272], [5.955, 9.333, 17.583], [8.894, 7.594, 21.728], [1.594, 4.194, 17.646], [8.569, 2.353, 19.914], [3.644, 7.605, 21.725], [1.996, 0.608, 18.152], [4.791, 2.353, 21.305], [2.02, 7.578, 18.03], [2.204, 0.601, 20.201], [1.93, 2.073, 16.112], [3.643, 0.6, 21.726], [4.472, 2.182, 16.05], [0.792, 9.352, 19.714], [6.084, 7.602, 21.671], [8.296, 7.349, 16.299], [8.149, 4.091, 16.007], [3.643, 4.105, 21.735], [4.792, 5.852, 21.304], [0.702, 6.092, 17.343], [6.043, 9.347, 19.712], [10.046, 0.393, 17.364], [7.243, 0.688, 18.068], [6.858, 5.768, 16.037], [0.799, 5.847, 19.721], [9.989, 7.864, 17.352], [0.834, 0.596, 21.674], [8.566, 9.349, 19.918], [8.821, 3.984, 14.109], [4.628, 9.49, 15.947], [1.243, 7.11, 12.322], [7.762, 7.71, 12.796], [1.383, 7.689, 13.966], [4.751, 3.398, 11.919], [4.198, 9.011, 12.901], [3.137, 3.447, 12.521], [7.061, 2.312, 15.956]]}, "run_times": ["melt and quench of 2 cells with the learned potential PET-MAD, 64 runs (153 atoms): 1,910 to 5,342 s each on 4 vCPUs (AMD EPYC, Intel Xeon).", "r²SCAN relaxation, 128 runs (153 atoms): 105 to 599 s each on 16 vCPUs (AMD EPYC, Intel Xeon).", "HSE06 single point, 3 runs (153 atoms): 315 to 392 s each on 16 vCPUs (AMD EPYC)."]}